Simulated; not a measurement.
{"material": "amorphous SiO₂/largely crystalline HfO₂ with an oxide layer of Nd, at 3.6×10¹⁴ cations/cm²", "family": "thinner and thicker dipole layers between amorphous silica and largely crystalline hafnia", "design": {"dopant": "Nd", "codopant": null, "share": 50, "cations": 4}, "added_cations_1e14_per_cm2": {"Nd": 3.63}, "method": "Learned potentials made this structure. NEP89 quenched the two films, and PET-MAD relaxed them, and then, with every mass set to 25 u, melted the middle of the stack at 5000 K, held it at 3200 K for 4.5 ps, cooled it to 1400 K in 9 ps and then to 100 K, and relaxed it. r²SCAN in our DFT code at 500 eV (PAW, Γ point, dipole correction) then relaxed it for up to 12 steps, towards 0.12 eV/Å. Atoms tagged 0 stayed where the potentials put them, and those tagged 2 moved as one body. The undoped stacks' and crystalline oxides' values were calculated beforehand in our DFT code, with the same PAW files. A threshold shift is the vacuum step of a blank, which is the same stack with a layer of HfO₂, less this stack's. The learned potential is poor for open 4f shells, so it melted La in place of Nd, and only the DFT relaxation tells the two apart. There Nd is trivalent, with its 4f electrons held in the core, so their levels are left out of the gap. The blank's layer has as many cations as this one. What HSE06 adds to the blank is taken from a blank with eight. No cell was tested for whether bonds still join the silica to the hafnia.", "check_against_measurements": "At this dose the method failed its check. With La, Al and Y, mean shifts from the blank were 0.165 V off, where predicting no shift gives 0.166, though the three came out in the measured order. From the stack with no layer, which wasn't the check's zero, they were 0.05 V off. The measured values were interpolated or scaled from other doses, and the other elements and quantities are unchecked at this one. No measured shift was compared for Nd.", "limits": "There is no silicon channel, gate metal or fixed charge, and the layer was put at the interface by hand. The potentials have no explicit long-range electrostatics. PET-MAD's energies favour large dipoles more than r²SCAN's do, so it probably exaggerates differences between layers. The slab's free faces can set its gap. The melt's height is fixed by an assumed volume for each oxide, which the added thickness mostly repeats.", "note": "This is one small glass. Its step scatters from glass to glass by 0.6 to 1.2 V, depending on the layer, so only the mean of many is a prediction. A state's shares are as our DFT code divides it among the atoms, and another division would give other shares.", "caution": "Some of these results are doubtful; see the notes after them.", "zero_of_the_shifts": "The blank only adds HfO₂ to HfO₂, which should shift nothing, yet its vacuum step lies 0.21 ± 0.05 V from that of the stack with no layer, for an unknown cause. So the zero of these shifts is unsure by about that much, and those from the blank were mostly more negative than the measured ones.", "threshold_shift_of_all_cells_V": {"mean": -0.3, "standard_error": 0.073, "cells": 127, "mean_from_the_stack_with_no_layer": -0.086}, "r2SCAN": {"vacuum_step_hafnia_less_silica_eV": -0.444, "slab_gap_eV": 4.105, "highest_filled_state_shares": {"O": 0.93, "Si": 0.0, "Hf": 0.07, "Nd": 0.01}, "lowest_empty_state_shares": {"O": 0.62, "Si": 0.18, "Hf": 0.01, "Nd": 0.2}, "threshold_shift_V": -1.289, "largest_force_left_eV_per_angstrom": 0.076, "dopants": {"Nd": {"effective_coordination_number": 4.77, "oxygen_bond_angstrom": 2.355, "share_of_its_oxygens_on_Si": 0.65, "share_of_its_oxygens_on_Hf": 0.6}}, "Si_O_Si_bridges": 40, "oxygens_on_one_Si": 15, "O_O_bonds": 0}, "structure_from_the_learned_potentials": {"cell_angstrom": [10.5, 10.5, 28.0], "elements": "O O O O Si O O Si Si Si O O Si O O O O Si Si O O O O O Si Si O Si O O O O O Si Si Si O Si Si Si Si O O O O O O Si O O O O O O O O O O Si Si Si O O Si O O Si O O O Si O O O O O Hf O O Hf O O O O Hf O O O O O O O Hf O Hf O Hf O O Hf O O Hf Hf Hf Hf O Hf Hf O O Hf O O Hf O O O O O O Hf Hf O Hf O O O O O Hf Hf Hf O O Hf O Hf O O Hf O O O Nd O Nd O O Nd Nd O O O", "tags": "1011010000011000100100010110010101111111100011011001010111101110100100012111122221221221111122111222111211122112121221212111211212122222122112221111111111", "positions_angstrom": [[3.883, 4.908, 12.714], [8.428, 9.501, 7.432], [1.246, 2.453, 9.587], [2.238, 4.219, 14.536], [6.46, 1.243, 5.956], [7.472, 8.504, 13.221], [7.334, 5.438, 5.673], [0.918, 10.482, 6.47], [5.293, 10.36, 8.2], [8.407, 6.592, 6.131], [3.147, 2.494, 6.039], [8.527, 5.478, 12.543], [5.868, 8.2, 13.373], [2.041, 4.934, 6.009], [6.105, 4.55, 7.922], [6.341, 0.931, 7.548], [5.164, 0.057, 9.792], [0.314, 2.493, 8.283], [7.405, 8.448, 8.128], [3.322, 7.93, 7.722], [0.814, 1.424, 7.192], [8.409, 8.034, 5.3], [5.873, 8.886, 7.739], [4.902, 5.218, 10.213], [0.693, 5.272, 6.877], [4.444, 0.46, 13.06], [5.268, 1.468, 12.012], [3.574, 0.929, 6.084], [9.287, 2.164, 8.676], [4.971, 2.692, 9.732], [3.861, 0.274, 7.56], [4.835, 0.911, 14.564], [2.281, 0.068, 5.572], [1.924, 8.204, 8.225], [3.569, 5.174, 14.36], [0.66, 4.208, 14.13], [6.292, 4.327, 12.179], [1.155, 6.209, 9.81], [8.727, 2.142, 10.199], [7.878, 4.069, 12.136], [9.025, 8.581, 13.692], [7.872, 6.982, 7.623], [10.147, 10.115, 5.521], [5.003, 0.852, 5.286], [4.979, 9.441, 12.779], [1.372, 7.903, 9.769], [0.218, 3.897, 7.541], [5.697, 1.426, 10.465], [0.566, 5.518, 13.128], [9.927, 5.966, 6.106], [1.153, 6.205, 8.104], [5.556, 6.908, 12.368], [7.592, 0.254, 5.295], [2.882, 0.842, 12.889], [3.555, 4.084, 8.049], [7.279, 1.419, 10.249], [10.095, 4.046, 15.291], [8.152, 2.875, 13.163], [9.939, 6.136, 12.183], [6.264, 4.364, 6.291], [5.155, 5.442, 11.82], [9.63, 1.234, 11.192], [10.205, 6.143, 10.567], [4.898, 4.13, 8.963], [8.483, 3.671, 10.685], [6.743, 2.852, 5.841], [3.355, 4.049, 6.424], [2.101, 5.155, 10.454], [0.94, 9.397, 7.674], [4.732, 4.597, 5.735], [8.635, 9.6, 5.823], [7.794, 8.615, 9.697], [4.51, 9.54, 20.899], [5.972, 0.604, 18.588], [9.571, 9.969, 13.015], [5.636, 8.039, 14.948], [9.62, 1.423, 13.524], [7.279, 0.794, 22.658], [1.981, 9.538, 20.693], [0.739, 2.54, 22.281], [7.279, 7.796, 22.67], [8.317, 0.953, 14.973], [7.279, 4.289, 22.665], [4.836, 4.294, 22.707], [9.587, 7.665, 17.149], [4.836, 7.788, 22.71], [4.514, 2.542, 20.894], [0.745, 10.312, 17.253], [8.46, 0.826, 18.992], [5.536, 2.517, 17.031], [3.16, 4.191, 19.056], [0.064, 2.379, 17.626], [5.984, 2.541, 22.287], [9.758, 9.54, 20.902], [4.272, 4.058, 17.289], [8.398, 4.314, 19.044], [6.946, 2.421, 18.546], [4.837, 0.793, 22.71], [7.23, 6.049, 20.71], [5.983, 9.54, 22.291], [0.672, 4.44, 18.826], [2.754, 0.816, 19.042], [9.519, 0.855, 16.74], [0.734, 6.041, 22.283], [1.76, 2.636, 18.647], [2.062, 9.451, 18.523], [5.864, 4.505, 18.493], [3.396, 7.79, 21.178], [5.978, 6.041, 22.291], [8.166, 2.654, 16.945], [9.805, 7.714, 12.474], [8.643, 7.792, 21.192], [3.144, 7.775, 19.085], [7.229, 9.542, 20.706], [7.084, 6.086, 18.605], [4.513, 6.042, 20.891], [10.091, 4.294, 22.712], [2.79, 2.7, 16.921], [2.032, 7.794, 22.657], [5.955, 7.72, 17.857], [9.759, 6.044, 20.898], [9.724, 4.307, 17.361], [7.164, 9.597, 18.594], [3.239, 9.238, 16.756], [3.399, 4.292, 21.175], [0.638, 7.934, 18.512], [8.34, 6.01, 17.043], [1.986, 2.543, 20.693], [0.516, 2.971, 13.029], [2.032, 4.288, 22.65], [1.811, 6.157, 18.526], [3.401, 0.791, 21.176], [8.647, 4.293, 21.19], [10.092, 0.792, 22.71], [9.762, 2.544, 20.898], [0.738, 9.538, 22.282], [3.416, 5.976, 17.214], [8.649, 0.792, 21.187], [2.032, 0.788, 22.646], [8.391, 7.752, 19.042], [4.35, 7.636, 16.429], [1.983, 6.047, 20.697], [10.09, 7.789, 22.714], [7.234, 2.546, 20.704], [9.612, 9.359, 10.616], [0.334, 1.14, 15.066], [2.292, 3.017, 11.447], [9.501, 8.098, 15.117], [0.397, 6.05, 16.974], [6.534, 2.49, 15.02], [2.543, 0.8, 15.586], [8.511, 9.543, 17.102], [3.438, 6.705, 14.742], [4.73, 4.429, 15.249]]}, "structure_after_r2SCAN": {"cell_angstrom": [10.5, 10.5, 28.0], "elements": "O O O O Si O O Si Si Si O O Si O O O O Si Si O O O O O Si Si O Si O O O O O Si Si Si O Si Si Si Si O O O O O O Si O O O O O O O O O O Si Si Si O O Si O O Si O O O Si O O O O O Hf O O Hf O O O O Hf O O O O O O O Hf O Hf O Hf O O Hf O O Hf Hf Hf Hf O Hf Hf O O Hf O O Hf O O O O O O Hf Hf O Hf O O O O O Hf Hf Hf O O Hf O Hf O O Hf O O O Nd O Nd O O Nd Nd O O O", "tags": "1011010000011000100100010110010101111111100011011001010111101110100100012111122221221221111122111222111211122112121221212111211212122222122112221111111111", "positions_angstrom": [[3.752, 4.872, 12.508], [8.428, 9.501, 7.432], [1.252, 2.428, 9.565], [2.079, 4.186, 14.27], [6.46, 1.243, 5.956], [7.284, 8.57, 13.096], [7.334, 5.438, 5.673], [0.918, 10.482, 6.47], [5.293, 10.36, 8.2], [8.407, 6.592, 6.131], [3.147, 2.494, 6.039], [8.353, 5.517, 12.415], [5.699, 8.204, 13.244], [2.041, 4.934, 6.009], [6.105, 4.55, 7.922], [6.341, 0.931, 7.548], [5.116, 0.072, 9.785], [0.314, 2.493, 8.283], [7.405, 8.448, 8.128], [3.306, 7.93, 7.732], [0.814, 1.424, 7.192], [8.409, 8.034, 5.3], [5.873, 8.886, 7.739], [4.862, 5.303, 10.097], [0.693, 5.272, 6.877], [4.28, 0.417, 12.917], [5.277, 1.431, 12.031], [3.574, 0.929, 6.084], [9.287, 2.164, 8.676], [4.923, 2.724, 9.783], [3.861, 0.274, 7.56], [4.576, 0.801, 14.456], [2.281, 0.068, 5.572], [1.904, 8.187, 8.232], [3.413, 5.14, 14.131], [0.488, 4.205, 13.908], [6.151, 4.306, 12.059], [1.104, 6.194, 9.799], [8.66, 2.157, 10.151], [7.737, 4.087, 12.042], [8.852, 8.594, 13.477], [7.872, 6.982, 7.623], [10.147, 10.115, 5.521], [5.003, 0.852, 5.286], [4.759, 9.392, 12.614], [1.313, 7.897, 9.767], [0.218, 3.897, 7.541], [5.655, 1.433, 10.464], [0.374, 5.592, 13.028], [9.927, 5.966, 6.106], [1.153, 6.205, 8.104], [5.443, 6.901, 12.261], [7.592, 0.254, 5.295], [2.757, 0.872, 12.628], [3.555, 4.084, 8.049], [7.217, 1.443, 10.184], [9.917, 3.934, 15.036], [7.988, 2.896, 13.071], [9.766, 6.148, 12.024], [6.264, 4.364, 6.291], [5.053, 5.454, 11.702], [9.56, 1.227, 11.113], [10.11, 6.068, 10.431], [4.898, 4.13, 8.963], [8.401, 3.685, 10.617], [6.743, 2.852, 5.841], [3.355, 4.049, 6.424], [2.056, 5.161, 10.447], [0.94, 9.397, 7.674], [4.732, 4.597, 5.735], [8.635, 9.6, 5.823], [7.802, 8.634, 9.683], [4.233, 9.437, 20.574], [5.717, 0.483, 18.276], [9.462, 9.96, 12.827], [5.441, 8.031, 14.81], [9.464, 1.432, 13.343], [7.002, 0.691, 22.334], [1.704, 9.435, 20.368], [0.462, 2.437, 21.956], [7.002, 7.693, 22.345], [8.109, 0.852, 14.714], [7.001, 4.186, 22.34], [4.558, 4.191, 22.382], [9.344, 7.564, 16.865], [4.558, 7.685, 22.385], [4.237, 2.439, 20.569], [0.487, 10.217, 16.972], [8.203, 0.733, 18.64], [5.266, 2.4, 16.749], [2.892, 4.084, 18.735], [-0.23, 2.278, 17.382], [5.707, 2.438, 21.962], [9.48, 9.437, 20.577], [4.022, 3.942, 16.992], [8.128, 4.219, 18.73], [6.682, 2.31, 18.23], [4.56, 0.69, 22.385], [6.953, 5.946, 20.385], [5.705, 9.437, 21.966], [0.412, 4.344, 18.518], [2.501, 0.719, 18.711], [9.257, 0.743, 16.498], [0.456, 5.938, 21.958], [1.49, 2.536, 18.338], [1.797, 9.35, 18.226], [5.598, 4.414, 18.185], [3.119, 7.688, 20.854], [5.701, 5.938, 21.966], [7.883, 2.592, 16.616], [9.594, 7.735, 12.224], [8.366, 7.689, 20.867], [2.903, 7.674, 18.737], [6.951, 9.439, 20.381], [6.838, 5.971, 18.297], [4.236, 5.94, 20.566], [9.814, 4.191, 22.387], [2.509, 2.606, 16.601], [1.755, 7.691, 22.332], [5.702, 7.633, 17.614], [9.482, 5.941, 20.573], [9.464, 4.209, 17.07], [6.878, 9.459, 18.27], [2.969, 9.167, 16.455], [3.122, 4.189, 20.85], [0.388, 7.827, 18.214], [8.089, 5.916, 16.723], [1.708, 2.44, 20.368], [0.35, 3.014, 12.768], [1.755, 4.185, 22.325], [1.554, 6.043, 18.202], [3.124, 0.688, 20.851], [8.37, 4.19, 20.865], [9.815, 0.689, 22.385], [9.484, 2.441, 20.573], [0.46, 9.435, 21.958], [3.158, 5.86, 16.89], [8.372, 0.689, 20.862], [1.755, 0.686, 22.322], [8.14, 7.638, 18.728], [4.095, 7.57, 16.219], [1.706, 5.944, 20.372], [9.813, 7.686, 22.389], [6.957, 2.444, 20.379], [9.663, 9.404, 10.516], [0.162, 1.11, 14.84], [2.238, 3.03, 11.428], [9.378, 8.044, 14.856], [0.15, 5.947, 16.666], [6.306, 2.336, 14.772], [2.324, 0.687, 15.394], [8.251, 9.42, 16.803], [3.275, 6.676, 14.474], [4.572, 4.36, 14.987]]}, "notes_on_the_results": {"known_limit": "Where our DFT code holds a lanthanide's 4f shell in the core, it uses pslibrary's PAW files with an added f projector. That projector was set by agreement with VASP, so a repeat in VASP isn't wholly independent. "}, "run_times": ["melt and quench of 2 cells with the learned potential PET-MAD, 64 runs (154 atoms): 2,499 to 5,071 s each on 4 vCPUs (AMD EPYC, Intel Xeon).", "r²SCAN relaxation in our DFT code, 127 runs (154 atoms): 107 to 627 s each on 16 vCPUs (AMD EPYC, Intel Xeon).", "HSE06 single point in our DFT code, 4 runs (154 atoms): 523 to 857 s each on 16 vCPUs (AMD EPYC, Intel Xeon)."]}